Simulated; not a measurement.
{"formula": "HfAsS", "space_group": "Immm", "property": "relaxed structure and formation energy", "method": {"name": "r²SCAN", "program": "our DFT code", "known_error": "On compounds other than oxides and halides in our tests, it missed measured formation enthalpies by 0.06 eV per atom and volumes by 1.6% on average. Its competing phases and elements may have used one too. Put on one zero, their energies agreed within 0.13 meV per atom in nine of ten, but about one magnetic run in fifty ended in another state."}, "notes": ["A learned potential took the relaxation's first steps, and DFT finished it. No distortion of lower symmetry was looked for, except any that an order of spins or orbitals brings, so the crystal may be unstable against one.", "The values with spin–orbit coupling rest on a further run, with no atom moved. All the others leave it out.", "The hull is built from a list of measured and predicted phases of these elements, in the same method. Most of those were relaxed by a learned potential and then loosely by DFT, which in a few left the potential's cell as it was.", "In our tests the cohesive energies of 22 transition metals missed by 0.4 eV per atom on average, and a compound carries its elements' errors in proportion.", "The states at the Fermi level are averaged over about 0.1 eV.", "Our list of phases has no other structure of this formula, so none was compared."], "structure": {"cell": {"a": 3.61, "b": 5.084, "c": 12.357}, "sites": [["Hf", "4i", 0, 0, 0.3619], ["As", "4g", 0, 0.2361, 0], ["S", "4j", 0.5, 0, 0.2133]], "relaxed_in": "r²SCAN", "before_relaxation": {"source": "a calculated one from the Alexandria database", "space_group": "Immm", "cell": {"a": 3.599, "b": 5.115, "c": 12.405}, "sites": [["Hf", "4i", 0, 0, 0.3608], ["As", "4g", 0, 0.2407, 0], ["S", "4j", 0.5, 0, 0.211]]}}, "values": {"formation_energy_eV_per_atom": -1.342, "energy_above_hull_meV_per_atom": 0, "cohesive_energy_eV_per_atom": 5.4, "band_gap_eV": 0.0, "states_at_fermi_level_per_eV_per_atom": 0.17, "unenhanced_sommerfeld_coefficient_mJ_per_K2_per_mol_of_atoms": 0.4, "density_g_per_cm3": 8.36, "volume_Å3_per_atom": 18.9, "magnetic_order": "none", "formation_energy_with_spin_orbit_eV_per_atom": -1.339, "band_gap_with_spin_orbit_eV": 0.0, "states_at_fermi_level_with_spin_orbit_per_eV_per_atom": 0.16, "dimensions_of_bonding": 3, "is_polar": false, "nearest_neighbours_Å": {"As–As": 2.4, "Hf–S": 2.58}, "neighbours": {"Hf": "4 S (2 at 2.58 and 2 at 2.71 Å), 4 As at 2.82 Å and 1 Hf at 3.41 Å", "As": "2 As at 2.40 and 2.68 Å and 4 Hf at 2.82 Å", "S": "4 Hf (2 at 2.58 and 2 at 2.71 Å)"}, "lowest_mixture_of_other_formulas": [{"formula": "HfAs2", "space_group": "Pnma", "share_of_atoms": 0.5, "formation_energy_eV_per_atom": -0.842, "structure_is_from": "the Materials Project"}, {"formula": "HfS2", "space_group": "P-3m1", "share_of_atoms": 0.5, "formation_energy_eV_per_atom": -1.804, "structure_is_from": "the Materials Project"}], "energy_above_that_mixture_meV_per_atom": -19}, "repeats": [{"of": "relaxation and ground state", "report": ["VASP relaxed HfAsS again in r²SCAN, from our DFT code's structure but with its own starting spins, with VASP's own PAW files and energies of the elements. Our DFT code's values are in brackets.", "It has space group Immm, with a = 3.607 Å (3.610 Å), b = 5.080 Å (5.084 Å), c = 12.341 Å (12.357 Å), and no atom shifted by more than 0.002 Å within the cell.", "Formation energy: −1.354 eV per atom (−1.342).", "Volume: 18.85 Å³ per atom (18.90).", "Gap: 0.00 eV (0.00)."], "run_times": {"this_calculation": ["The learned potential PET-OMat, finite-difference Hessian to precondition DFT's relaxation, 2 runs (6 atoms): 8 s each on 4 vCPUs (AMD EPYC)."]}}], "notes_on_the_results": {"notes": ["The formation energy is relative to hcp Hf, black As (not its usual form) and orthorhombic S₈.", "The relaxed crystal is itself among the listed phases, one from Alexandria.", "No lower state came from starting with parallel spins.", "It has no gap, as the valence and conduction bands overlap, by at least 0.42 eV.", "With spin–orbit coupling it has no gap, as the valence and conduction bands overlap by at least 0.35 eV. Without it there is none, as they overlap by at least 0.42 eV. The two overlaps come from different k-points, so a change in them needn't all be the coupling's."]}, "run_times": {"relaxation_and_ground_state": ["The learned potential PET-MAD, first guess at the structure, which DFT may not use (6 atoms): 12 s on 4 vCPUs (AMD EPYC).", "Our DFT code, r²SCAN single point, 5 runs (6 atoms): from 10 s (320 k-points, light settings) to 20 s (800 k-points) on 4 vCPUs (AMD EPYC), summing to 77 s.", "Our DFT code, r²SCAN relaxation (6 atoms, 320 k-points, 6 steps): 22 s on 4 vCPUs (AMD EPYC).", "Our DFT code, r²SCAN single point with band energies, 2 runs (6 atoms, 384 k-points): 13 s (bands at 306 k-points) and 22 s (bands at 1,205 k-points) on 16 vCPUs (AMD EPYC).", "Our DFT code, r²SCAN single point with band energies, 2 runs (6 atoms, 384 k-points): 14 s (bands at 51 k-points) and 16 s (bands at 20 k-points) on 4 vCPUs (AMD EPYC).", "Our DFT code, r²SCAN single point with density of states (6 atoms, 243 k-points, 1,944-point k-mesh for the density of states): 19 s on 4 vCPUs (AMD EPYC).", "Our DFT code, r²SCAN+SOC single point with density of states (6 atoms, 243 k-points, 1,944-point k-mesh for the density of states): 27 s on 16 vCPUs (AMD EPYC).", "Our DFT code, r²SCAN+SOC single point with band energies (6 atoms, 243 k-points, bands at 13 k-points): 7 s on 16 vCPUs (AMD EPYC).", "Together these used 29 vCPU-minutes."]}}